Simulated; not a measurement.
{"formula": "Zn5SeS4", "space_group": "I-4m2", "property": "electric field gradients and quadrupole couplings", "method": {"name": "r²SCAN", "program": "dft", "known_error": "In our tests on 74 crystals, 83 quadrupole couplings of various elements lay typically 10% from the measured ones, and within 25% four times in five, though small ones can be far off."}, "notes": ["The gradients are for atoms at rest. Vzz is the tensor's principal value of largest size. A coupling is the size of eQVzz/h, for the isotope's tabulated quadrupole moment Q (Stone, IAEA, INDC(NDS)-0833, 2021). A site's number counts its element's sites in the structure's order.", "The remaining notes are on the crystal's structure and ground state.", "The gap in r²SCAN is typically 20 to 30% too narrow, by our tests."], "structure": {"cell": {"a": 3.851, "c": 27.201}, "sites": [["Zn", "2a", 0, 0, 0], ["Zn", "4e", 0, 0, 0.1957], ["Zn", "4e", 0, 0, 0.4022], ["Se", "2c", 0, 0.5, 0.25], ["S", "4f", 0, 0.5, 0.0489], ["S", "4f", 0, 0.5, 0.6468]], "relaxed_in": "r²SCAN", "starting_structure": "a calculated one from the Materials Project"}, "values": {"sites": {"Zn1": {"Vzz_1e21_V_per_m2": 0.44, "asymmetry": 0.0, "Vzz_axis": "along c", "isotope": "67Zn", "quadrupole_coupling_size_MHz": 1.3, "highest_NQR_line_MHz": 0.391}, "Zn2": {"Vzz_1e21_V_per_m2": 0.75, "asymmetry": 0.42, "Vzz_axis": "at right angles to c", "isotope": "67Zn", "quadrupole_coupling_size_MHz": 2.22, "highest_NQR_line_MHz": 0.645}, "Zn3": {"Vzz_1e21_V_per_m2": 0.45, "asymmetry": 0.07, "Vzz_axis": "along c", "isotope": "67Zn", "quadrupole_coupling_size_MHz": 1.34, "highest_NQR_line_MHz": 0.401}, "Se": {"Vzz_1e21_V_per_m2": 4.58, "asymmetry": 0.0}, "S1": {"Vzz_1e21_V_per_m2": -0.46, "asymmetry": 0.0, "isotope": "33S", "quadrupole_coupling_size_MHz": 0.764, "highest_NQR_line_MHz": 0.382}, "S2": {"Vzz_1e21_V_per_m2": -0.64, "asymmetry": 0.32, "isotope": "33S", "quadrupole_coupling_size_MHz": 1.07, "highest_NQR_line_MHz": 0.546}}}, "ground_state": {"method": "r²SCAN", "program": "dft", "energy_above_hull_meV_per_atom": 6, "magnetic_order": "none"}, "run_times": {"this_property": ["r²SCAN single point with electric field gradients (10 atoms, 200 k-points): 14 s on 4 vCPUs (AMD EPYC)."]}}